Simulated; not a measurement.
{"material": "In on F-terminated diamond(111)", "family": "contacts to diamond", "design": {"semiconductor": "diamond", "face": "(111)", "contact": "In", "termination": "F"}, "name": "In on F-terminated diamond(111)", "semiconductor": "diamond", "semiconductor_face": "(111)", "contact": "In", "contact_structure": "body-centred tetragonal", "contact_space_group": "I4/mmm", "spin": "none, so any magnetic order is left out", "terminating_element": "F", "segregated_element": null, "method": "Periodic cells of alternating semiconductor and contact, each with two interfaces and its own orientation of the contact, which takes the strain. The learned potential PET-MAD chose each cell's endings and arrangement. Our DFT code then relaxed all but the semiconductor's middle in r²SCAN (PAW, 480 eV). A barrier joins r²SCAN's Fermi level to the bulk's HSE06 band edges through the electrostatic potential in that middle, with spin–orbit coupling in the valence edge. It and the interface energy are means of the cell's two interfaces. The interface energy is against the bulk semiconductor and the strained contact, whose strain energy is the learned potential's, at the chemical potentials given, which are in the middle of any range that is left free, and against the pure element for any added atoms. That with no reservoir has each cell at the potentials that favour it least, of those that the two crystals allow. A relaxation has settled once its forces are under 0.12 eV/Å and the next step promises under 0.03 eV, or once they are under 0.35 eV/Å and two steps have gained under 0.03 eV.", "check_against_measurements": {"summary": "This method failed its comparison with measurements on such contacts. Against published hole barriers of 38 contacts on bare or terminated diamond, it was 0.62 eV off (root mean square), and 0.31 eV too high on average. The difference between two contacts or terminations was 0.66 eV off, which ties with the 0.67 eV of predicting none. Compounds and interface energies are unchecked. That comparison came before terminated faces were made to keep their order, and a rerun of most of those cases was no better. The calculated gap is 5.30 eV, against a measured 5.47 (as quoted by Baumann and Nemanich, Journal of Applied Physics 83, 2072, 1998). So these values are this method's, and aren't known to be a real contact's.", "properties": {}}, "notes": ["the interface energy includes the added atoms' binding, against their own gas or crystal, so it can be negative", "every interface is clean and at 0 K; the search lets the outer 3 to 4 Å of each crystal mix, which for a reactive metal can take up most or all of the contact, as that may be only 11 Å thick", "the search is short and can miss the lowest arrangement, and the barriers have no image lowering or band bending", "the k-mesh is shifted to leave out the zone's centre, so states at a band's very edge aren't sampled; a negative barrier means that the Fermi level lies in the band, and its size is rough", "VASP supplied the band edges' small steps from the k-mesh to the true extrema, and the spin–orbit shift", "each face has one terminating atom for each of its outer atoms, and the search favoured arrangements that keep that layer on it under the contact"], "caution": "Some of these results are doubtful; see the notes after them.", "electron_barrier_eV": 0.55, "hole_barrier_eV": 4.74, "hse06_band_gap_eV": 5.3, "interface_energy_J_per_m2": -5.4, "interface_energy_with_no_reservoir_J_per_m2": -5.4, "values_are": "means over the cells", "cells_without_a_result": 0, "barrier_standard_error_eV": 0.12, "barrier_standard_error_is": "from the 0.23 eV by which such a contact's cells usually scatter", "chemical_potentials_against_the_elements_eV": {"C": 0.0, "In": 0.0}, "cells": [{"contact_face": "(001)", "contact_strains_percent": [-1.2, -4.9], "area_angstrom2": 49.4, "formula": "C180F18In30", "electron_barrier_eV": 0.73, "hole_barrier_eV": 4.57, "interface_energy_J_per_m2": -5.36, "k_mesh": [6, 2, 1], "largest_force_eV_per_angstrom": 0.162, "relaxation_settled": true, "thickest_mixed_layer_angstrom": 0.0, "contact_atoms": 30, "contact_atoms_over_3.6_angstrom_from_the_semiconductors": 30, "structure_from_the_learned_potential": {"lattice_angstrom": [[0.0, 4.361, 0.0], [-11.33, -2.18, 0.0], [-0.088, 0.632, 40.503]], "species": ["In", "In", "In", "In", "In", "In", "In", "In", "In", "In", "F", "F", "F", "F", "F", "F", "F", "F", "F", "C", "C", "C", "C", "C", "C", "C", "C", "C", "C", "C", "C", "C", "C", "C", "C", "C", "C", "C", "C", "C", "C", "C", "C", "C", "C", "C", "C", "C", "C", "C", "C", "C", "C", "C", "C", "C", "C", "C", "C", "C", "C", "C", "C", "C", "C", "C", "C", "C", "C", "C", "C", "C", "C", "C", "C", "C", "C", "C", "C", "C", "C", "C", "C", "C", "C", "C", "C", "C", "C", "C", "C", "C", "C", "C", "C", "C", "C", "C", "C", "C", "C", "C", "C", "C", "C", "C", "C", "C", "C", "C", "C", "C", "C", "C", "C", "C", "C", "C", "C", "C", "C", "C", "C", "C", "C", "C", "C", "C", "C", "C", "C", "C", "C", "C", "C", "C", "C", "C", "C", "C", "C", "C", "C", "C", "C", "C", "C", "C", "C", "C", "C", "C", "C", "C", "C", "C", "C", "C", "C", "C", "C", "C", "C", "C", "C", "C", "C", "C", "C", "C", "C", "C", "C", "C", "C", "C", "C", "C", "C", "C", "C", "C", "C", "C", "C", "C", "C", "C", "C", "C", "C", "C", "C", "C", "C", "C", "C", "C", "C", "F", "F", "F", "F", "F", "F", "F", "F", "F", "In", "In", "In", "In", "In", "In", "In", "In", "In", "In", "In", "In", "In", "In", "In", "In", "In", "In", "In", "In"], "cartesian_positions_angstrom": [[-0.73, 2.224, -17.378], [-2.997, 0.044, -17.378], [-7.528, 0.043, -17.37], [-5.264, 2.224, -17.365], [-9.792, 2.223, -17.368], [-0.718, 0.04, -14.704], [-2.987, 2.22, -14.699], [-5.246, 0.038, -14.684], [-9.788, 0.038, -14.684], [-7.52, 2.218, -14.689], [-8.814, 2.187, -11.888], [-10.07, 0.005, -11.897], [-2.515, -0.004, -11.889], [-6.284, 2.177, -11.888], [-11.33, 2.182, -11.891], [-5.03, 0.006, -11.889], [-1.255, 2.183, -11.894], [-3.781, 2.185, -11.888], [-7.555, 0.006, -11.89], [-8.811, 2.184, -10.505], [-2.512, 0.001, -10.506], [-10.07, 0.0, -10.507], [-1.255, 2.181, -10.51], [-6.292, 2.179, -10.501], [-7.552, 0.0, -10.506], [0.003, 4.364, -10.506], [-5.033, 0.002, -10.5], [-3.775, 2.182, -10.5], [-2.513, 2.908, -10.013], [-8.811, 0.73, -10.016], [-10.069, -1.453, -10.014], [-5.035, 2.908, -10.012], [-3.77, 0.727, -10.016], [-6.293, 0.726, -10.012], [-11.327, 0.731, -10.013], [-7.551, -1.454, -10.014], [-1.255, 0.73, -10.015], [-3.774, 0.727, -8.466], [-10.069, -1.455, -8.466], [-8.811, 0.726, -8.467], [-2.512, 2.909, -8.464], [0.002, 2.907, -8.464], [-5.034, 2.909, -8.466], [-6.293, 0.729, -8.465], [-7.55, 2.906, -8.465], [-1.257, 0.725, -8.467], [-2.514, 1.453, -7.953], [-3.773, 3.635, -7.952], [-8.81, -0.726, -7.952], [-5.033, 1.455, -7.952], [0.004, 1.452, -7.952], [-10.068, 1.453, -7.953], [-1.254, 3.634, -7.952], [-7.553, 1.452, -7.953], [-6.292, -0.725, -7.95], [-2.514, 1.454, -6.412], [-3.774, -0.728, -6.411], [-1.254, 3.634, -6.412], [-11.328, -0.728, -6.413], [-8.81, -0.726, -6.412], [-5.033, 1.453, -6.412], [-6.292, -0.727, -6.411], [-10.07, 1.453, -6.414], [-7.55, 1.453, -6.413], [-2.513, -0.0, -5.901], [-6.292, 2.18, -5.904], [-3.774, 2.179, -5.9], [-7.549, -0.001, -5.901], [-10.07, 0.0, -5.902], [-5.034, -0.001, -5.9], [-11.327, -2.18, -5.9], [-1.255, 2.181, -5.9], [-8.809, 2.181, -5.9], [-2.516, -0.002, -4.362], [-3.775, 2.178, -4.362], [-6.293, 2.178, -4.364], [-10.071, 0.002, -4.363], [-7.552, -0.002, -4.363], [-0.001, 4.36, -4.363], [-5.033, -0.002, -4.361], [-1.258, 2.18, -4.362], [-8.811, 2.18, -4.361], [-5.033, 2.904, -3.851], [-2.518, 2.907, -3.85], [-3.774, 0.725, -3.85], [-0.0, 2.907, -3.85], [-1.258, 0.725, -3.851], [-8.811, 0.726, -3.849], [-10.072, -1.453, -3.853], [-6.293, 0.723, -3.853], [-7.552, -1.455, -3.851], [-5.036, 2.907, -2.313], [-2.518, 2.907, -2.313], [-3.777, 0.727, -2.313], [0.0, 2.907, -2.313], [-1.259, 0.727, -2.313], [-8.812, 0.727, -2.313], [-10.071, -1.454, -2.313], [-6.294, 0.727, -2.313], [-7.553, -1.454, -2.313], [-3.777, -0.727, -1.799], [-1.259, 3.634, -1.799], [-2.518, 1.454, -1.799], [-10.071, 1.454, -1.799], [0.0, 1.454, -1.799], [-7.553, 1.454, -1.799], [-8.812, -0.727, -1.799], [-5.036, 1.454, -1.799], [-6.294, -0.727, -1.799], [-3.777, -0.727, -0.257], [-1.259, 3.634, -0.257], [-2.518, 1.454, -0.257], [-10.071, 1.454, -0.257], [0.0, 1.454, -0.257], [-7.553, 1.454, -0.257], [-8.812, -0.727, -0.257], [-5.036, 1.454, -0.257], [-6.294, -0.727, -0.257], [-2.518, 0.0, 0.257], [0.0, 4.361, 0.257], [-1.259, 2.18, 0.257], [-8.812, 2.18, 0.257], [-10.071, 0.0, 0.257], [-6.294, 2.18, 0.257], [-7.553, 0.0, 0.257], [-3.777, 2.18, 0.257], [-5.036, 0.0, 0.257], [-2.518, 0.0, 1.799], [0.0, 4.361, 1.799], [-1.259, 2.18, 1.799], [-8.812, 2.18, 1.799], [-10.071, 0.0, 1.799], [-6.294, 2.18, 1.799], [-7.553, 0.0, 1.799], [-3.777, 2.18, 1.799], [-5.036, 0.0, 1.799], [-1.259, 0.727, 2.313], [-10.071, -1.454, 2.313], [0.0, 2.907, 2.313], [-7.553, -1.454, 2.313], [-8.812, 0.727, 2.313], [-5.036, 2.907, 2.313], [-6.294, 0.727, 2.313], [-2.518, 2.907, 2.313], [-3.777, 0.727, 2.313], [-1.262, 0.725, 3.853], [-10.073, -1.453, 3.85], [0.001, 2.905, 3.851], [-7.553, -1.453, 3.849], [-8.811, 0.728, 3.85], [-5.035, 2.907, 3.851], [-6.295, 0.725, 3.851], [-2.518, 2.906, 3.85], [-3.778, 0.725, 3.851], [-5.036, 1.454, 4.364], [-2.52, 1.453, 4.366], [-11.332, -0.728, 4.363], [-7.553, 1.454, 4.365], [-3.776, 3.634, 4.365], [-6.294, -0.728, 4.366], [-1.259, 3.632, 4.364], [-10.069, 1.453, 4.362], [-8.813, -0.727, 4.366], [-5.037, 1.454, 5.904], [-2.518, 1.452, 5.906], [-3.777, 3.633, 5.904], [-7.554, 1.455, 5.904], [-11.331, -0.727, 5.904], [-8.813, -0.728, 5.908], [-6.298, -0.729, 5.906], [-1.259, 3.633, 5.906], [-10.071, 1.455, 5.904], [-7.556, 0.002, 6.416], [-2.518, -0.002, 6.422], [-8.812, 2.18, 6.416], [-6.296, 2.179, 6.417], [-1.26, 2.179, 6.421], [-5.038, -0.002, 6.418], [-3.776, 2.179, 6.421], [-10.071, 0.001, 6.415], [-11.33, 2.179, 6.418], [-8.814, 2.177, 7.962], [-7.553, -0.004, 7.962], [-6.299, 2.178, 7.962], [-5.039, -0.003, 7.965], [-2.517, -0.006, 7.969], [-10.068, -0.001, 7.96], [-3.782, 2.175, 7.968], [-1.263, 2.179, 7.967], [-11.329, -2.181, 7.961], [-8.81, 0.723, 8.455], [-7.556, -1.454, 8.457], [-10.07, -1.452, 8.449], [-6.297, 0.725, 8.457], [-5.04, 2.905, 8.458], [-3.779, 0.719, 8.459], [-11.328, 0.722, 8.452], [-2.523, 2.901, 8.462], [-1.257, 0.725, 8.458], [-7.567, 2.916, 9.842], [-8.812, 0.731, 9.84], [-6.303, 0.731, 9.842], [-5.03, 2.911, 9.845], [-2.524, 2.908, 9.843], [-10.065, -1.44, 9.839], [-3.78, 0.723, 9.844], [-1.253, 0.731, 9.841], [-11.319, 0.727, 9.843], [-7.587, 0.691, 12.623], [-5.316, 2.872, 12.623], [-9.859, -1.489, 12.62], [-3.058, 0.69, 12.633], [-0.791, 2.87, 12.636], [-5.337, 0.682, 15.302], [-9.865, 0.682, 15.3], [-7.601, 2.862, 15.305], [-3.069, 2.862, 15.312], [-0.803, 0.681, 15.313], [-5.313, 2.86, 17.892], [-3.047, 0.679, 17.898], [-9.842, -1.501, 17.89], [-7.578, 0.679, 17.897], [-0.778, 2.86, 17.899], [-7.595, 2.856, 20.539], [-5.331, 0.675, 20.547], [-0.796, 0.675, 20.539], [-9.86, 0.675, 20.546], [-3.066, 2.856, 20.538]]}, "structure_relaxed_in_r2scan": {"lattice_angstrom": [[0.0, 4.361, 0.0], [-11.33, -2.18, 0.0], [-0.121, 0.658, 41.938]], "species": ["In", "In", "In", "In", "In", "In", "In", "In", "In", "In", "F", "F", "F", "F", "F", "F", "F", "F", "F", "C", "C", "C", "C", "C", "C", "C", "C", "C", "C", "C", "C", "C", "C", "C", "C", "C", "C", "C", "C", "C", "C", "C", "C", "C", "C", "C", "C", "C", "C", "C", "C", "C", "C", "C", "C", "C", "C", "C", "C", "C", "C", "C", "C", "C", "C", "C", "C", "C", "C", "C", "C", "C", "C", "C", "C", "C", "C", "C", "C", "C", "C", "C", "C", "C", "C", "C", "C", "C", "C", "C", "C", "C", "C", "C", "C", "C", "C", "C", "C", "C", "C", "C", "C", "C", "C", "C", "C", "C", "C", "C", "C", "C", "C", "C", "C", "C", "C", "C", "C", "C", "C", "C", "C", "C", "C", "C", "C", "C", "C", "C", "C", "C", "C", "C", "C", "C", "C", "C", "C", "C", "C", "C", "C", "C", "C", "C", "C", "C", "C", "C", "C", "C", "C", "C", "C", "C", "C", "C", "C", "C", "C", "C", "C", "C", "C", "C", "C", "C", "C", "C", "C", "C", "C", "C", "C", "C", "C", "C", "C", "C", "C", "C", "C", "C", "C", "C", "C", "C", "C", "C", "C", "C", "C", "C", "C", "C", "C", "C", "C", "F", "F", "F", "F", "F", "F", "F", "F", "F", "In", "In", "In", "In", "In", "In", "In", "In", "In", "In", "In", "In", "In", "In", "In", "In", "In", "In", "In", "In"], "cartesian_positions_angstrom": [[-0.746, 2.209, -18.142], [-3.019, 0.028, -18.144], [-7.547, 0.028, -18.128], [-5.286, 2.208, -18.133], [-9.808, 2.209, -18.13], [-0.744, 0.031, -15.611], [-3.007, 2.206, -15.607], [-5.27, 0.028, -15.59], [-9.81, 0.03, -15.586], [-7.54, 2.209, -15.59], [-8.812, 2.184, -11.89], [-10.072, -0.004, -11.892], [-2.523, -0.002, -11.89], [-6.291, 2.18, -11.894], [-11.328, 2.181, -11.89], [-5.036, -0.004, -11.89], [-1.252, 2.182, -11.887], [-3.78, 2.182, -11.891], [-7.56, 0.004, -11.89], [-8.81, 2.183, -10.529], [-2.517, -0.0, -10.531], [-10.072, 0.0, -10.532], [-1.26, 2.18, -10.527], [-6.294, 2.181, -10.532], [-7.553, 0.001, -10.53], [-0.002, 4.362, -10.529], [-5.034, 0.002, -10.53], [-3.776, 2.182, -10.531], [-2.518, 2.908, -10.026], [-8.813, 0.728, -10.028], [-10.071, -1.454, -10.027], [-5.036, 2.909, -10.029], [-3.775, 0.729, -10.027], [-6.295, 0.728, -10.027], [-11.33, 0.727, -10.026], [-7.551, -1.452, -10.028], [-1.261, 0.726, -10.024], [-3.777, 0.726, -8.48], [-10.071, -1.452, -8.479], [-8.813, 0.727, -8.48], [-2.518, 2.908, -8.479], [-0.0, 2.908, -8.478], [-5.034, 2.907, -8.48], [-6.294, 0.726, -8.48], [-7.553, 2.909, -8.482], [-1.259, 0.728, -8.478], [-2.52, 1.454, -7.967], [-3.777, 3.635, -7.967], [-8.812, -0.726, -7.967], [-5.035, 1.453, -7.966], [-0.0, 1.455, -7.966], [-10.071, 1.455, -7.966], [-1.259, 3.634, -7.966], [-7.554, 1.454, -7.968], [-6.293, -0.728, -7.967], [-2.519, 1.455, -6.426], [-3.777, -0.726, -6.426], [-1.259, 3.636, -6.425], [-11.329, -0.726, -6.425], [-8.812, -0.726, -6.427], [-5.035, 1.455, -6.425], [-6.294, -0.726, -6.427], [-10.071, 1.453, -6.424], [-7.554, 1.455, -6.426], [-2.518, 0.001, -5.911], [-6.294, 2.181, -5.912], [-3.777, 2.181, -5.91], [-7.553, 0.0, -5.911], [-10.071, -0.0, -5.91], [-5.036, 0.001, -5.912], [-11.33, -2.18, -5.911], [-1.259, 2.181, -5.911], [-8.812, 2.181, -5.912], [-2.518, 0.002, -4.367], [-3.778, 2.184, -4.367], [-6.295, 2.182, -4.368], [-10.07, -0.002, -4.367], [-7.553, 0.001, -4.367], [0.0, 4.359, -4.367], [-5.037, 0.003, -4.368], [-1.259, 2.181, -4.367], [-8.811, 2.18, -4.368], [-5.037, 2.91, -3.853], [-2.517, 2.908, -3.853], [-3.778, 0.729, -3.853], [0.001, 2.906, -3.853], [-1.258, 0.727, -3.853], [-8.812, 0.726, -3.852], [-10.071, -1.456, -3.852], [-6.296, 0.729, -3.853], [-7.554, -1.452, -3.852], [-5.036, 2.907, -2.313], [-2.518, 2.907, -2.313], [-3.777, 0.727, -2.313], [0.0, 2.907, -2.313], [-1.259, 0.727, -2.313], [-8.812, 0.727, -2.313], [-10.071, -1.454, -2.313], [-6.294, 0.727, -2.313], [-7.553, -1.454, -2.313], [-3.777, -0.727, -1.799], [-1.259, 3.634, -1.799], [-2.518, 1.454, -1.799], [-10.071, 1.454, -1.799], [0.0, 1.454, -1.799], [-7.553, 1.454, -1.799], [-8.812, -0.727, -1.799], [-5.036, 1.454, -1.799], [-6.294, -0.727, -1.799], [-3.777, -0.727, -0.257], [-1.259, 3.634, -0.257], [-2.518, 1.454, -0.257], [-10.071, 1.454, -0.257], [0.0, 1.454, -0.257], [-7.553, 1.454, -0.257], [-8.812, -0.727, -0.257], [-5.036, 1.454, -0.257], [-6.294, -0.727, -0.257], [-2.518, 0.0, 0.257], [0.0, 4.361, 0.257], [-1.259, 2.18, 0.257], [-8.812, 2.18, 0.257], [-10.071, 0.0, 0.257], [-6.294, 2.18, 0.257], [-7.553, 0.0, 0.257], [-3.777, 2.18, 0.257], [-5.036, 0.0, 0.257], [-2.518, 0.0, 1.799], [0.0, 4.361, 1.799], [-1.259, 2.18, 1.799], [-8.812, 2.18, 1.799], [-10.071, 0.0, 1.799], [-6.294, 2.18, 1.799], [-7.553, 0.0, 1.799], [-3.777, 2.18, 1.799], [-5.036, 0.0, 1.799], [-1.259, 0.727, 2.313], [-10.071, -1.454, 2.313], [0.0, 2.907, 2.313], [-7.553, -1.454, 2.313], [-8.812, 0.727, 2.313], [-5.036, 2.907, 2.313], [-6.294, 0.727, 2.313], [-2.518, 2.907, 2.313], [-3.777, 0.727, 2.313], [-1.259, 0.727, 3.855], [-10.072, -1.453, 3.854], [0.001, 2.905, 3.855], [-7.554, -1.453, 3.854], [-8.813, 0.727, 3.854], [-5.036, 2.907, 3.855], [-6.296, 0.726, 3.855], [-2.516, 2.91, 3.854], [-3.778, 0.728, 3.855], [-5.038, 1.453, 4.366], [-2.517, 1.455, 4.366], [-11.33, -0.728, 4.369], [-7.555, 1.454, 4.366], [-3.776, 3.634, 4.368], [-6.295, -0.727, 4.368], [-1.255, 3.635, 4.37], [-10.071, 1.455, 4.367], [-8.813, -0.727, 4.367], [-5.038, 1.455, 5.908], [-2.518, 1.455, 5.908], [-3.774, 3.635, 5.909], [-7.554, 1.454, 5.908], [-11.331, -0.727, 5.911], [-8.814, -0.725, 5.908], [-6.295, -0.727, 5.91], [-1.256, 3.633, 5.913], [-10.072, 1.454, 5.909], [-7.554, -0.0, 6.422], [-2.515, 0.001, 6.421], [-8.813, 2.182, 6.422], [-6.296, 2.181, 6.425], [-1.26, 2.18, 6.426], [-5.035, -0.0, 6.421], [-3.777, 2.18, 6.422], [-10.072, 0.001, 6.422], [-11.328, 2.181, 6.424], [-8.811, 2.181, 7.969], [-7.554, 0.0, 7.969], [-6.294, 2.18, 7.973], [-5.035, -0.001, 7.968], [-2.518, 0.001, 7.968], [-10.072, -0.003, 7.968], [-3.776, 2.183, 7.969], [-1.256, 2.18, 7.973], [-11.329, -2.178, 7.97], [-8.814, 0.727, 8.469], [-7.553, -1.453, 8.474], [-10.069, -1.455, 8.473], [-6.293, 0.725, 8.473], [-5.035, 2.907, 8.472], [-3.778, 0.729, 8.469], [-11.326, 0.73, 8.471], [-2.516, 2.908, 8.471], [-1.259, 0.726, 8.474], [-7.552, 2.912, 9.837], [-8.815, 0.73, 9.832], [-6.296, 0.729, 9.836], [-5.041, 2.905, 9.834], [-2.512, 2.904, 9.833], [-10.063, -1.449, 9.835], [-3.784, 0.729, 9.834], [-1.26, 0.718, 9.837], [-11.327, 0.728, 9.833], [-7.573, 0.714, 13.431], [-5.303, 2.896, 13.429], [-9.841, -1.468, 13.429], [-3.041, 0.713, 13.431], [-0.774, 2.893, 13.43], [-5.29, 0.715, 15.973], [-9.818, 0.714, 15.97], [-7.554, 2.895, 15.967], [-3.022, 2.895, 15.968], [-0.757, 0.713, 15.967], [-5.268, 2.892, 18.476], [-2.999, 0.713, 18.471], [-9.799, -1.467, 18.476], [-7.534, 0.713, 18.471], [-0.736, 2.891, 18.47], [-7.673, 2.871, 21.306], [-5.409, 0.689, 21.302], [-0.874, 0.69, 21.303], [-9.938, 0.692, 21.305], [-3.141, 2.871, 21.302]]}}, {"contact_face": "(101)", "contact_strains_percent": [2.7, -3.2], "area_angstrom2": 38.4, "formula": "C140F14In24", "electron_barrier_eV": 0.47, "hole_barrier_eV": 4.83, "interface_energy_J_per_m2": -5.42, "k_mesh": [6, 6, 1], "largest_force_eV_per_angstrom": 0.235, "relaxation_settled": true, "thickest_mixed_layer_angstrom": 0.0, "contact_atoms": 24, "contact_atoms_over_3.6_angstrom_from_the_semiconductors": 24, "structure_from_the_learned_potential": {"lattice_angstrom": [[-1.259, 6.541, 0.0], [-5.035, -4.361, 0.0], [1.71, 2.18, 40.999]], "species": ["In", "In", "In", "In", "In", "In", "In", "In", "F", "F", "F", "F", "F", "F", "F", "C", "C", "C", "C", "C", "C", "C", "C", "C", "C", "C", "C", "C", "C", "C", "C", "C", "C", "C", "C", "C", "C", "C", "C", "C", "C", "C", "C", "C", "C", "C", "C", "C", "C", "C", "C", "C", "C", "C", "C", "C", "C", "C", "C", "C", "C", "C", "C", "C", "C", "C", "C", "C", "C", "C", "C", "C", "C", "C", "C", "C", "C", "C", "C", "C", "C", "C", "C", "C", "C", "C", "C", "C", "C", "C", "C", "C", "C", "C", "C", "C", "C", "C", "C", "C", "C", "C", "C", "C", "C", "C", "C", "C", "C", "C", "C", "C", "C", "C", "C", "C", "C", "C", "C", "C", "C", "C", "C", "C", "C", "C", "C", "C", "C", "C", "C", "C", "C", "C", "C", "C", "C", "C", "C", "C", "C", "C", "C", "C", "C", "C", "C", "C", "C", "C", "C", "C", "C", "C", "C", "F", "F", "F", "F", "F", "F", "F", "In", "In", "In", "In", "In", "In", "In", "In", "In", "In", "In", "In", "In", "In", "In", "In"], "cartesian_positions_angstrom": [[-5.362, 2.529, -17.508], [-4.572, -0.602, -17.49], [-2.07, 1.602, -17.494], [-2.831, 4.717, -17.517], [-2.67, -0.334, -14.731], [-0.181, 1.839, -14.704], [-3.711, 2.598, -14.652], [-1.17, 4.774, -14.65], [-1.259, 2.171, -11.895], [-5.038, -4.354, -11.892], [-3.778, 2.182, -11.896], [-2.52, 4.358, -11.896], [-2.511, 0.015, -11.894], [-3.774, -2.185, -11.89], [-5.029, 0.007, -11.893], [-1.259, 2.178, -10.511], [-0.002, 0.002, -10.508], [-5.034, 0.002, -10.508], [-2.518, 4.364, -10.51], [-3.779, -2.18, -10.509], [-2.516, 0.005, -10.508], [-3.777, 2.181, -10.508], [-5.036, 2.908, -10.016], [-2.517, 2.908, -10.019], [-1.258, 5.088, -10.017], [-1.259, 0.728, -10.013], [-2.52, -1.451, -10.016], [-3.776, 0.728, -10.016], [-5.038, -1.453, -10.018], [-5.036, 2.909, -8.47], [-1.258, 5.089, -8.469], [-2.518, 2.909, -8.469], [-1.257, 0.725, -8.468], [-2.515, -1.457, -8.467], [-5.034, -1.452, -8.47], [-3.776, 0.726, -8.468], [-5.035, -2.906, -7.956], [-5.034, 1.456, -7.957], [-1.257, -0.726, -7.954], [-1.258, 3.635, -7.956], [-3.777, 3.631, -7.953], [-2.516, 1.453, -7.958], [-3.774, -0.728, -7.955], [-1.259, -0.728, -6.415], [-5.034, 1.452, -6.416], [-5.036, -2.904, -6.414], [-1.258, 3.636, -6.416], [-3.774, 3.636, -6.415], [-2.515, 1.453, -6.416], [-3.775, -0.726, -6.415], [-1.258, 6.542, -5.903], [-1.259, 2.184, -5.901], [-2.516, -0.001, -5.905], [-5.034, -0.001, -5.903], [-3.774, 2.181, -5.904], [-2.516, 4.362, -5.904], [-3.774, -2.179, -5.904], [-5.036, -4.361, -4.36], [-1.258, 2.181, -4.361], [-2.516, 4.359, -4.366], [-2.516, 0.001, -4.366], [-5.035, -0.001, -4.364], [-3.775, 2.183, -4.361], [-3.777, -2.179, -4.364], [-5.036, -1.453, -3.85], [-1.258, 5.086, -3.852], [-3.775, 0.726, -3.853], [-5.036, 2.908, -3.851], [-1.259, 0.728, -3.851], [-2.515, 2.908, -3.849], [-2.515, -1.454, -3.853], [-5.036, -1.454, -2.313], [-1.259, 5.088, -2.313], [-3.777, 0.727, -2.313], [-5.036, 2.907, -2.313], [-1.259, 0.727, -2.313], [-2.518, 2.907, -2.313], [-2.518, -1.454, -2.313], [-3.777, -0.727, -1.799], [-5.036, 1.454, -1.799], [-2.518, 1.454, -1.799], [-3.777, 3.634, -1.799], [-5.036, -2.907, -1.799], [-1.259, 3.634, -1.799], [-1.259, -0.727, -1.799], [-3.777, -0.727, -0.257], [-5.036, 1.454, -0.257], [-2.518, 1.454, -0.257], [-3.777, 3.634, -0.257], [-5.036, -2.907, -0.257], [-1.259, 3.634, -0.257], [-1.259, -0.727, -0.257], [-2.518, 0.0, 0.257], [-3.777, 2.18, 0.257], [-1.259, 2.18, 0.257], [-2.518, 4.361, 0.257], [-3.777, -2.18, 0.257], [-5.036, 0.0, 0.257], [-1.259, 6.541, 0.257], [-2.518, 0.0, 1.799], [-3.777, 2.18, 1.799], [-1.259, 2.18, 1.799], [-2.518, 4.361, 1.799], [-3.777, -2.18, 1.799], [-5.036, 0.0, 1.799], [-1.259, 6.541, 1.799], [-1.259, 0.727, 2.313], [-2.518, 2.907, 2.313], [-5.036, -1.454, 2.313], [-1.259, 5.088, 2.313], [-2.518, -1.454, 2.313], [-3.777, 0.727, 2.313], [-5.036, 2.907, 2.313], [-1.257, 0.73, 3.852], [-2.516, 2.911, 3.852], [-5.036, -1.448, 3.851], [-1.258, 5.093, 3.849], [-2.514, -1.45, 3.854], [-3.771, 0.733, 3.85], [-5.032, 2.911, 3.851], [-5.035, -2.903, 4.362], [-3.775, -0.722, 4.364], [-1.259, 3.64, 4.365], [-1.255, -0.722, 4.364], [-5.034, 1.456, 4.363], [-2.513, 1.458, 4.362], [-3.773, 3.636, 4.363], [-3.773, -0.719, 5.907], [-5.032, 1.461, 5.903], [-5.032, -2.9, 5.904], [-1.258, 3.642, 5.905], [-3.773, 3.64, 5.906], [-1.255, -0.721, 5.905], [-2.514, 1.46, 5.902], [-3.774, -2.175, 6.42], [-2.514, 4.368, 6.42], [-2.512, 0.007, 6.419], [-5.034, 0.008, 6.419], [-6.291, 2.187, 6.415], [-1.256, 2.188, 6.415], [-3.773, 2.184, 6.416], [-2.51, 0.011, 7.964], [-2.512, 4.372, 7.966], [-3.775, -2.171, 7.964], [-1.253, 6.55, 7.961], [-1.256, 2.192, 7.96], [-3.77, 2.191, 7.962], [-5.031, 0.007, 7.963], [-1.252, 0.738, 8.449], [-2.516, -1.445, 8.455], [-1.251, 5.097, 8.457], [-3.773, 0.735, 8.45], [-5.03, 2.916, 8.456], [-2.514, 2.917, 8.457], [-5.032, -1.445, 8.456], [-1.252, 0.743, 9.837], [-5.026, 2.911, 9.844], [-2.508, -1.435, 9.843], [-1.247, 5.108, 9.844], [-2.517, 2.917, 9.842], [-3.767, 0.731, 9.842], [-5.034, -1.444, 9.841], [-3.346, -2.372, 12.618], [-1.575, 3.688, 12.616], [-0.953, 0.429, 12.63], [-3.982, 0.896, 12.626], [-5.482, 2.463, 15.436], [-4.832, -0.808, 15.43], [-3.005, 4.943, 15.438], [-2.391, 1.69, 15.432], [-3.099, -0.225, 18.108], [-0.571, 1.874, 18.115], [-3.726, 3.054, 18.118], [-1.186, 5.15, 18.123], [-1.467, -0.017, 20.804], [-3.995, -2.16, 20.808], [-2.047, 3.297, 20.808], [-4.563, 1.149, 20.807]]}, "structure_relaxed_in_r2scan": {"lattice_angstrom": [[-1.259, 6.541, 0.0], [-5.035, -4.361, 0.0], [1.76, 1.535, 42.443]], "species": ["In", "In", "In", "In", "In", "In", "In", "In", "F", "F", "F", "F", "F", "F", "F", "C", "C", "C", "C", "C", "C", "C", "C", "C", "C", "C", "C", "C", "C", "C", "C", "C", "C", "C", "C", "C", "C", "C", "C", "C", "C", "C", "C", "C", "C", "C", "C", "C", "C", "C", "C", "C", "C", "C", "C", "C", "C", "C", "C", "C", "C", "C", "C", "C", "C", "C", "C", "C", "C", "C", "C", "C", "C", "C", "C", "C", "C", "C", "C", "C", "C", "C", "C", "C", "C", "C", "C", "C", "C", "C", "C", "C", "C", "C", "C", "C", "C", "C", "C", "C", "C", "C", "C", "C", "C", "C", "C", "C", "C", "C", "C", "C", "C", "C", "C", "C", "C", "C", "C", "C", "C", "C", "C", "C", "C", "C", "C", "C", "C", "C", "C", "C", "C", "C", "C", "C", "C", "C", "C", "C", "C", "C", "C", "C", "C", "C", "C", "C", "C", "C", "C", "C", "C", "C", "C", "F", "F", "F", "F", "F", "F", "F", "In", "In", "In", "In", "In", "In", "In", "In", "In", "In", "In", "In", "In", "In", "In", "In"], "cartesian_positions_angstrom": [[-5.35, 2.291, -18.15], [-4.651, -0.885, -18.156], [-2.13, 1.297, -18.16], [-2.84, 4.473, -18.153], [-2.774, -0.435, -15.466], [-0.25, 1.744, -15.456], [-3.42, 2.824, -15.451], [-0.915, 5.007, -15.446], [-1.263, 2.19, -11.886], [-5.038, -4.359, -11.887], [-3.773, 2.194, -11.893], [-2.519, 4.351, -11.894], [-2.528, -0.004, -11.89], [-3.767, -2.177, -11.896], [-5.038, -0.016, -11.89], [-1.26, 2.181, -10.523], [-0.002, -0.0, -10.524], [-5.036, -0.001, -10.527], [-2.52, 4.358, -10.53], [-3.776, -2.178, -10.533], [-2.521, -0.0, -10.526], [-3.78, 2.182, -10.529], [-5.038, 2.911, -10.028], [-2.52, 2.906, -10.024], [-1.261, 5.085, -10.027], [-1.262, 0.726, -10.023], [-2.517, -1.454, -10.025], [-3.778, 0.728, -10.024], [-5.034, -1.454, -10.024], [-5.037, 2.905, -8.481], [-1.259, 5.089, -8.48], [-2.519, 2.907, -8.477], [-1.26, 0.726, -8.476], [-2.519, -1.453, -8.478], [-5.038, -1.453, -8.477], [-3.778, 0.725, -8.477], [-5.035, -2.908, -7.965], [-5.036, 1.453, -7.963], [-1.259, -0.728, -7.964], [-1.26, 3.636, -7.964], [-3.779, 3.633, -7.967], [-2.519, 1.453, -7.965], [-3.777, -0.728, -7.962], [-1.26, -0.728, -6.422], [-5.036, 1.454, -6.422], [-5.037, -2.907, -6.423], [-1.259, 3.635, -6.423], [-3.778, 3.634, -6.425], [-2.519, 1.453, -6.423], [-3.777, -0.727, -6.421], [-1.26, 6.541, -5.909], [-1.26, 2.181, -5.91], [-2.518, -0.0, -5.908], [-5.036, -0.0, -5.909], [-3.776, 2.181, -5.91], [-2.519, 4.359, -5.909], [-3.777, -2.181, -5.909], [-5.036, -4.36, -4.368], [-1.259, 2.181, -4.369], [-2.518, 4.36, -4.368], [-2.518, -0.001, -4.367], [-5.036, 0.001, -4.368], [-3.778, 2.181, -4.368], [-3.778, -2.18, -4.368], [-5.036, -1.453, -3.854], [-1.26, 5.088, -3.855], [-3.776, 0.727, -3.855], [-5.036, 2.908, -3.854], [-1.259, 0.728, -3.855], [-2.518, 2.906, -3.854], [-2.517, -1.455, -3.855], [-5.036, -1.454, -2.313], [-1.259, 5.088, -2.313], [-3.777, 0.727, -2.313], [-5.036, 2.907, -2.313], [-1.259, 0.727, -2.313], [-2.518, 2.907, -2.313], [-2.518, -1.454, -2.313], [-3.777, -0.727, -1.799], [-5.036, 1.454, -1.799], [-2.518, 1.454, -1.799], [-3.777, 3.634, -1.799], [-5.036, -2.907, -1.799], [-1.259, 3.634, -1.799], [-1.259, -0.727, -1.799], [-3.777, -0.727, -0.257], [-5.036, 1.454, -0.257], [-2.518, 1.454, -0.257], [-3.777, 3.634, -0.257], [-5.036, -2.907, -0.257], [-1.259, 3.634, -0.257], [-1.259, -0.727, -0.257], [-2.518, 0.0, 0.257], [-3.777, 2.18, 0.257], [-1.259, 2.18, 0.257], [-2.518, 4.361, 0.257], [-3.777, -2.18, 0.257], [-5.036, 0.0, 0.257], [-1.259, 6.541, 0.257], [-2.518, 0.0, 1.799], [-3.777, 2.18, 1.799], [-1.259, 2.18, 1.799], [-2.518, 4.361, 1.799], [-3.777, -2.18, 1.799], [-5.036, 0.0, 1.799], [-1.259, 6.541, 1.799], [-1.259, 0.727, 2.313], [-2.518, 2.907, 2.313], [-5.036, -1.454, 2.313], [-1.259, 5.088, 2.313], [-2.518, -1.454, 2.313], [-3.777, 0.727, 2.313], [-5.036, 2.907, 2.313], [-1.257, 0.728, 3.855], [-2.518, 2.908, 3.855], [-5.033, -1.454, 3.854], [-1.26, 5.088, 3.854], [-2.516, -1.452, 3.854], [-3.775, 0.728, 3.855], [-5.035, 2.907, 3.855], [-5.033, -2.906, 4.37], [-3.775, -0.726, 4.369], [-1.257, 3.634, 4.366], [-1.258, -0.725, 4.368], [-5.035, 1.453, 4.367], [-2.515, 1.454, 4.368], [-3.776, 3.635, 4.367], [-3.775, -0.725, 5.91], [-5.034, 1.455, 5.908], [-5.034, -2.908, 5.911], [-1.259, 3.632, 5.907], [-3.774, 3.634, 5.909], [-1.256, -0.726, 5.909], [-2.518, 1.455, 5.908], [-3.774, -2.18, 6.421], [-2.515, 4.362, 6.422], [-2.515, 0.002, 6.421], [-5.036, 0.001, 6.419], [-6.292, 2.18, 6.427], [-1.258, 2.178, 6.423], [-3.776, 2.18, 6.425], [-2.518, -0.002, 7.968], [-2.516, 4.358, 7.969], [-3.776, -2.179, 7.968], [-1.259, 6.543, 7.974], [-1.259, 2.181, 7.97], [-3.778, 2.182, 7.972], [-5.034, -0.001, 7.966], [-1.261, 0.727, 8.47], [-2.515, -1.455, 8.469], [-1.257, 5.087, 8.468], [-3.776, 0.727, 8.469], [-5.035, 2.91, 8.473], [-2.517, 2.905, 8.472], [-5.035, -1.454, 8.47], [-1.265, 0.726, 9.834], [-5.039, 2.898, 9.837], [-2.508, -1.448, 9.834], [-1.262, 5.098, 9.832], [-2.516, 2.894, 9.837], [-3.766, 0.739, 9.834], [-5.044, -1.456, 9.833], [-3.529, -1.906, 13.313], [-1.641, 3.517, 13.307], [-1.002, 0.232, 13.311], [-4.16, 1.376, 13.314], [-5.421, 2.926, 16.015], [-4.782, -0.334, 16.002], [-2.912, 5.138, 16.023], [-2.262, 1.877, 16.009], [-3.097, -0.424, 18.76], [-0.572, 1.759, 18.738], [-3.732, 2.826, 18.747], [-1.214, 5.014, 18.727], [-1.378, -0.142, 21.508], [-3.896, -2.331, 21.513], [-2.015, 3.129, 21.531], [-4.536, 0.941, 21.54]]}}, {"contact_face": "(101)", "contact_strains_percent": [2.7, -3.2], "area_angstrom2": 38.4, "formula": "C140F14In24", "electron_barrier_eV": 0.45, "hole_barrier_eV": 4.85, "interface_energy_J_per_m2": -5.42, "k_mesh": [6, 6, 1], "largest_force_eV_per_angstrom": 0.105, "relaxation_settled": true, "thickest_mixed_layer_angstrom": 0.0, "contact_atoms": 24, "contact_atoms_over_3.6_angstrom_from_the_semiconductors": 24, "structure_from_the_learned_potential": {"lattice_angstrom": [[-1.259, 6.541, 0.0], [-5.035, -4.361, 0.0], [0.605, 2.246, 41.018]], "species": ["In", "In", "In", "In", "In", "In", "In", "In", "F", "F", "F", "F", "F", "F", "F", "C", "C", "C", "C", "C", "C", "C", "C", "C", "C", "C", "C", "C", "C", "C", "C", "C", "C", "C", "C", "C", "C", "C", "C", "C", "C", "C", "C", "C", "C", "C", "C", "C", "C", "C", "C", "C", "C", "C", "C", "C", "C", "C", "C", "C", "C", "C", "C", "C", "C", "C", "C", "C", "C", "C", "C", "C", "C", "C", "C", "C", "C", "C", "C", "C", "C", "C", "C", "C", "C", "C", "C", "C", "C", "C", "C", "C", "C", "C", "C", "C", "C", "C", "C", "C", "C", "C", "C", "C", "C", "C", "C", "C", "C", "C", "C", "C", "C", "C", "C", "C", "C", "C", "C", "C", "C", "C", "C", "C", "C", "C", "C", "C", "C", "C", "C", "C", "C", "C", "C", "C", "C", "C", "C", "C", "C", "C", "C", "C", "C", "C", "C", "C", "C", "C", "C", "C", "C", "C", "C", "F", "F", "F", "F", "F", "F", "F", "In", "In", "In", "In", "In", "In", "In", "In", "In", "In", "In", "In", "In", "In", "In", "In"], "cartesian_positions_angstrom": [[-4.006, -1.271, -17.593], [-4.667, 1.985, -17.569], [-2.13, 4.105, -17.514], [-1.48, 0.852, -17.524], [-0.529, 3.342, -14.698], [-3.103, 1.403, -14.717], [-2.504, -1.907, -14.695], [0.05, 0.038, -14.646], [-5.047, 0.007, -11.892], [-3.78, 2.182, -11.891], [-2.512, 4.354, -11.897], [-1.264, 2.175, -11.892], [-2.507, -0.002, -11.894], [-6.3, 2.178, -11.893], [-3.786, -2.191, -11.892], [-5.039, -0.0, -10.507], [-2.522, -0.002, -10.51], [-1.262, 2.182, -10.509], [-2.526, 4.358, -10.511], [-3.781, 2.176, -10.504], [-6.299, 2.178, -10.506], [-3.783, -2.183, -10.509], [-1.263, 0.727, -10.017], [-3.779, 0.723, -10.016], [-5.04, 2.902, -10.016], [-2.524, -1.455, -10.016], [-2.521, 2.907, -10.015], [-5.04, -1.455, -10.014], [-1.266, 5.085, -10.016], [-3.78, 0.724, -8.465], [-1.263, 0.724, -8.464], [-2.521, -1.455, -8.466], [-2.52, 2.906, -8.468], [-5.039, 2.904, -8.465], [-5.037, -1.458, -8.464], [-1.264, 5.086, -8.466], [-3.778, 3.633, -7.955], [-2.52, 1.453, -7.954], [-5.04, 1.451, -7.955], [-1.26, 3.633, -7.953], [-3.778, -0.73, -7.952], [-1.26, -0.728, -7.955], [-5.038, -2.912, -7.952], [-3.775, -0.729, -6.414], [-2.518, 1.452, -6.414], [-5.037, 1.451, -6.415], [-3.776, 3.63, -6.415], [-1.26, 3.632, -6.413], [-5.037, -2.913, -6.414], [-1.259, -0.731, -6.413], [-3.778, 2.176, -5.9], [-2.518, 4.356, -5.901], [-5.034, -0.004, -5.901], [-3.776, -2.185, -5.902], [-2.518, -0.002, -5.901], [-1.259, 2.176, -5.9], [-1.258, 6.537, -5.899], [-3.778, 2.176, -4.362], [-2.519, 4.358, -4.364], [-3.776, -2.183, -4.362], [-2.518, -0.003, -4.362], [-1.259, 2.176, -4.363], [-5.036, -0.004, -4.36], [-5.034, -4.365, -4.362], [-5.036, -1.458, -3.849], [-1.259, 5.085, -3.852], [-3.778, 0.722, -3.849], [-5.035, 2.906, -3.849], [-1.259, 0.722, -3.852], [-2.518, 2.905, -3.847], [-2.519, -1.456, -3.851], [-5.036, -1.454, -2.313], [-1.259, 5.088, -2.313], [-3.777, 0.727, -2.313], [-5.036, 2.907, -2.313], [-1.259, 0.727, -2.313], [-2.518, 2.907, -2.313], [-2.518, -1.454, -2.313], [-3.777, -0.727, -1.799], [-5.036, 1.454, -1.799], [-2.518, 1.454, -1.799], [-3.777, 3.634, -1.799], [-5.036, -2.907, -1.799], [-1.259, 3.634, -1.799], [-1.259, -0.727, -1.799], [-3.777, -0.727, -0.257], [-5.036, 1.454, -0.257], [-2.518, 1.454, -0.257], [-3.777, 3.634, -0.257], [-5.036, -2.907, -0.257], [-1.259, 3.634, -0.257], [-1.259, -0.727, -0.257], [-2.518, 0.0, 0.257], [-3.777, 2.18, 0.257], [-1.259, 2.18, 0.257], [-2.518, 4.361, 0.257], [-3.777, -2.18, 0.257], [-5.036, 0.0, 0.257], [-1.259, 6.541, 0.257], [-2.518, 0.0, 1.799], [-3.777, 2.18, 1.799], [-1.259, 2.18, 1.799], [-2.518, 4.361, 1.799], [-3.777, -2.18, 1.799], [-5.036, 0.0, 1.799], [-1.259, 6.541, 1.799], [-1.259, 0.727, 2.313], [-2.518, 2.907, 2.313], [-5.036, -1.454, 2.313], [-1.259, 5.088, 2.313], [-2.518, -1.454, 2.313], [-3.777, 0.727, 2.313], [-5.036, 2.907, 2.313], [-1.263, 0.729, 3.848], [-2.522, 2.908, 3.85], [-5.039, -1.451, 3.848], [-1.262, 5.09, 3.85], [-2.522, -1.453, 3.848], [-3.779, 0.729, 3.849], [-5.04, 2.909, 3.851], [-3.78, -0.725, 4.363], [-2.521, 1.457, 4.36], [-5.04, -2.906, 4.363], [-3.779, 3.635, 4.361], [-1.262, 3.636, 4.363], [-5.038, 1.455, 4.361], [-1.263, -0.724, 4.36], [-2.523, 1.457, 5.901], [-5.04, -2.902, 5.905], [-3.784, -0.724, 5.903], [-5.041, 1.457, 5.902], [-3.783, 3.641, 5.902], [-1.263, -0.722, 5.901], [-1.263, 3.638, 5.904], [-6.298, 2.185, 6.416], [-3.782, 2.184, 6.415], [-5.04, 0.005, 6.415], [-2.523, 4.365, 6.415], [-3.783, -2.175, 6.414], [-1.265, 2.183, 6.416], [-2.526, 0.004, 6.416], [-3.783, 2.186, 7.964], [-0.01, 0.007, 7.961], [-1.269, 2.189, 7.962], [-2.527, 0.008, 7.962], [-2.526, 4.368, 7.959], [-3.786, -2.171, 7.96], [-5.041, 0.008, 7.962], [-1.268, 0.736, 8.456], [-5.044, 2.912, 8.453], [-3.782, 0.734, 8.455], [-5.043, -1.445, 8.457], [-1.267, 5.094, 8.451], [-2.526, -1.446, 8.455], [-2.525, 2.915, 8.454], [-1.268, 0.73, 9.839], [-2.526, 2.917, 9.834], [-2.532, -1.445, 9.836], [-5.038, -1.442, 9.84], [-3.779, 0.734, 9.84], [-1.258, 5.094, 9.837], [-5.051, 2.921, 9.84], [-3.453, -0.442, 12.593], [-1.523, 1.936, 12.623], [-1.563, 4.996, 12.602], [-4.687, 3.028, 12.636], [-3.379, 1.356, 15.425], [-0.255, 0.261, 15.418], [-2.472, -2.02, 15.435], [-0.577, 3.451, 15.431], [-4.481, -2.359, 18.094], [-2.043, -0.158, 18.119], [-5.194, 0.944, 18.105], [-2.591, 3.083, 18.116], [-3.985, -0.662, 20.776], [-1.417, 1.507, 20.788], [-4.585, 2.599, 20.781], [-2.088, 4.785, 20.793]]}, "structure_relaxed_in_r2scan": {"lattice_angstrom": [[-1.259, 6.541, 0.0], [-5.035, -4.361, 0.0], [0.794, 2.803, 42.327]], "species": ["In", "In", "In", "In", "In", "In", "In", "In", "F", "F", "F", "F", "F", "F", "F", "C", "C", "C", "C", "C", "C", "C", "C", "C", "C", "C", "C", "C", "C", "C", "C", "C", "C", "C", "C", "C", "C", "C", "C", "C", "C", "C", "C", "C", "C", "C", "C", "C", "C", "C", "C", "C", "C", "C", "C", "C", "C", "C", "C", "C", "C", "C", "C", "C", "C", "C", "C", "C", "C", "C", "C", "C", "C", "C", "C", "C", "C", "C", "C", "C", "C", "C", "C", "C", "C", "C", "C", "C", "C", "C", "C", "C", "C", "C", "C", "C", "C", "C", "C", "C", "C", "C", "C", "C", "C", "C", "C", "C", "C", "C", "C", "C", "C", "C", "C", "C", "C", "C", "C", "C", "C", "C", "C", "C", "C", "C", "C", "C", "C", "C", "C", "C", "C", "C", "C", "C", "C", "C", "C", "C", "C", "C", "C", "C", "C", "C", "C", "C", "C", "C", "C", "C", "C", "C", "C", "F", "F", "F", "F", "F", "F", "F", "In", "In", "In", "In", "In", "In", "In", "In", "In", "In", "In", "In", "In", "In", "In", "In"], "cartesian_positions_angstrom": [[-3.872, -0.865, -18.124], [-4.42, 2.406, -18.158], [-1.97, 4.6, -18.132], [-1.31, 1.309, -18.149], [-0.839, 3.206, -15.388], [-3.047, 0.909, -15.395], [-2.714, -2.257, -15.39], [0.104, -0.166, -15.461], [-5.038, 0.001, -11.891], [-3.78, 2.181, -11.891], [-2.516, 4.363, -11.892], [-1.259, 2.178, -11.89], [-2.517, -0.0, -11.89], [-6.296, 2.181, -11.887], [-3.778, -2.183, -11.889], [-5.038, -0.0, -10.528], [-2.519, -0.001, -10.527], [-1.261, 2.18, -10.528], [-2.521, 4.361, -10.529], [-3.779, 2.18, -10.528], [-6.296, 2.181, -10.528], [-3.78, -2.181, -10.527], [-1.26, 0.726, -10.025], [-3.778, 0.725, -10.025], [-5.038, 2.906, -10.026], [-2.521, -1.454, -10.024], [-2.52, 2.907, -10.025], [-5.037, -1.454, -10.024], [-1.262, 5.088, -10.027], [-3.779, 0.727, -8.478], [-1.261, 0.726, -8.479], [-2.52, -1.454, -8.478], [-2.519, 2.907, -8.478], [-5.037, 2.907, -8.48], [-5.037, -1.455, -8.478], [-1.261, 5.087, -8.48], [-3.778, 3.633, -7.965], [-2.519, 1.453, -7.965], [-5.038, 1.454, -7.966], [-1.26, 3.634, -7.965], [-3.778, -0.727, -7.964], [-1.26, -0.727, -7.965], [-5.037, -2.909, -7.965], [-3.778, -0.726, -6.424], [-2.519, 1.453, -6.424], [-5.037, 1.454, -6.424], [-3.778, 3.634, -6.424], [-1.26, 3.634, -6.424], [-5.037, -2.908, -6.424], [-1.26, -0.728, -6.424], [-3.777, 2.18, -5.91], [-2.518, 4.36, -5.91], [-5.036, -0.0, -5.91], [-3.778, -2.181, -5.91], [-2.518, -0.001, -5.91], [-1.26, 2.18, -5.91], [-1.26, 6.541, -5.908], [-3.777, 2.18, -4.369], [-2.519, 4.361, -4.369], [-3.777, -2.181, -4.368], [-2.518, 0.0, -4.368], [-1.259, 2.181, -4.369], [-5.036, -0.001, -4.368], [-5.036, -4.361, -4.366], [-5.035, -1.454, -3.854], [-1.259, 5.087, -3.854], [-3.777, 0.726, -3.853], [-5.035, 2.907, -3.854], [-1.259, 0.727, -3.854], [-2.518, 2.907, -3.853], [-2.518, -1.454, -3.854], [-5.036, -1.454, -2.313], [-1.259, 5.088, -2.313], [-3.777, 0.727, -2.313], [-5.036, 2.907, -2.313], [-1.259, 0.727, -2.313], [-2.518, 2.907, -2.313], [-2.518, -1.454, -2.313], [-3.777, -0.727, -1.799], [-5.036, 1.454, -1.799], [-2.518, 1.454, -1.799], [-3.777, 3.634, -1.799], [-5.036, -2.907, -1.799], [-1.259, 3.634, -1.799], [-1.259, -0.727, -1.799], [-3.777, -0.727, -0.257], [-5.036, 1.454, -0.257], [-2.518, 1.454, -0.257], [-3.777, 3.634, -0.257], [-5.036, -2.907, -0.257], [-1.259, 3.634, -0.257], [-1.259, -0.727, -0.257], [-2.518, 0.0, 0.257], [-3.777, 2.18, 0.257], [-1.259, 2.18, 0.257], [-2.518, 4.361, 0.257], [-3.777, -2.18, 0.257], [-5.036, 0.0, 0.257], [-1.259, 6.541, 0.257], [-2.518, 0.0, 1.799], [-3.777, 2.18, 1.799], [-1.259, 2.18, 1.799], [-2.518, 4.361, 1.799], [-3.777, -2.18, 1.799], [-5.036, 0.0, 1.799], [-1.259, 6.541, 1.799], [-1.259, 0.727, 2.313], [-2.518, 2.907, 2.313], [-5.036, -1.454, 2.313], [-1.259, 5.088, 2.313], [-2.518, -1.454, 2.313], [-3.777, 0.727, 2.313], [-5.036, 2.907, 2.313], [-1.259, 0.727, 3.853], [-2.517, 2.908, 3.853], [-5.035, -1.452, 3.853], [-1.258, 5.088, 3.853], [-2.518, -1.454, 3.853], [-3.776, 0.727, 3.853], [-5.036, 2.908, 3.853], [-3.775, -0.727, 4.367], [-2.516, 1.454, 4.368], [-5.035, -2.907, 4.367], [-3.776, 3.634, 4.366], [-1.258, 3.634, 4.368], [-5.034, 1.454, 4.367], [-1.258, -0.727, 4.367], [-2.517, 1.452, 5.908], [-5.034, -2.907, 5.909], [-3.775, -0.727, 5.908], [-5.034, 1.453, 5.908], [-3.776, 3.633, 5.908], [-1.258, -0.727, 5.908], [-1.257, 3.634, 5.909], [-6.293, 2.18, 6.422], [-3.775, 2.179, 6.422], [-5.033, -0.001, 6.422], [-2.516, 4.36, 6.421], [-3.775, -2.18, 6.423], [-1.258, 2.18, 6.423], [-2.516, -0.001, 6.423], [-3.776, 2.179, 7.968], [0.001, -0.002, 7.967], [-1.257, 2.178, 7.968], [-2.516, -0.002, 7.969], [-2.516, 4.359, 7.967], [-3.775, -2.183, 7.968], [-5.034, -0.002, 7.967], [-1.256, 0.724, 8.47], [-5.035, 2.905, 8.469], [-3.775, 0.725, 8.472], [-5.033, -1.456, 8.471], [-1.257, 5.086, 8.469], [-2.516, -1.456, 8.471], [-2.516, 2.905, 8.471], [-1.254, 0.722, 9.834], [-2.518, 2.906, 9.836], [-2.518, -1.454, 9.834], [-5.03, -1.455, 9.834], [-3.778, 0.723, 9.836], [-1.254, 5.088, 9.831], [-5.038, 2.906, 9.832], [-3.763, -0.706, 13.289], [-1.529, 1.589, 13.241], [-1.883, 4.758, 13.296], [-4.676, 2.668, 13.247], [-3.33, 1.101, 15.982], [-0.18, 0.023, 15.991], [-2.678, -2.184, 16.01], [-0.793, 3.266, 16.0], [-4.524, -2.401, 18.701], [-2.033, -0.195, 18.677], [-5.169, 0.881, 18.673], [-2.628, 3.065, 18.717], [-3.737, -0.167, 21.457], [-1.281, 2.028, 21.488], [-4.441, 3.113, 21.473], [-1.853, 5.271, 21.433]]}}, {"contact_face": "(110)", "contact_strains_percent": [0.7, -4.9], "area_angstrom2": 22.0, "formula": "C80F8In12", "electron_barrier_eV": 0.57, "hole_barrier_eV": 4.72, "interface_energy_J_per_m2": -5.4, "k_mesh": [6, 6, 1], "largest_force_eV_per_angstrom": 0.202, "relaxation_settled": true, "thickest_mixed_layer_angstrom": 0.0, "contact_atoms": 12, "contact_atoms_over_3.6_angstrom_from_the_semiconductors": 12, "structure_from_the_learned_potential": {"lattice_angstrom": [[0.0, 4.361, 0.0], [-5.035, 0.0, 0.0], [-1.358, -1.475, 39.295]], "species": ["In", "In", "In", "In", "F", "F", "F", "F", "C", "C", "C", "C", "C", "C", "C", "C", "C", "C", "C", "C", "C", "C", "C", "C", "C", "C", "C", "C", "C", "C", "C", "C", "C", "C", "C", "C", "C", "C", "C", "C", "C", "C", "C", "C", "C", "C", "C", "C", "C", "C", "C", "C", "C", "C", "C", "C", "C", "C", "C", "C", "C", "C", "C", "C", "C", "C", "C", "C", "C", "C", "C", "C", "C", "C", "C", "C", "C", "C", "C", "C", "C", "C", "C", "C", "C", "C", "C", "C", "F", "F", "F", "F", "In", "In", "In", "In", "In", "In", "In", "In"], "cartesian_positions_angstrom": [[-5.007, 0.018, -17.161], [-2.491, 2.198, -17.149], [-5.023, 2.199, -14.694], [-2.502, 0.017, -14.636], [-0.001, 0.006, -11.892], [-3.764, 2.183, -11.898], [-2.519, 4.362, -11.884], [-1.255, 2.178, -11.892], [-5.037, 0.001, -10.51], [-3.773, 2.18, -10.511], [-2.519, 4.363, -10.496], [-1.256, 2.181, -10.509], [-5.032, 2.906, -10.016], [-3.78, 0.728, -10.012], [-1.259, 0.728, -10.011], [-2.517, 2.908, -10.013], [-5.036, 2.907, -8.47], [-3.778, 0.728, -8.464], [-1.255, 0.726, -8.462], [-2.514, 2.907, -8.465], [-5.033, 1.458, -7.955], [-1.256, 3.634, -7.954], [-2.516, 1.452, -7.952], [-3.778, 3.633, -7.956], [-5.032, 1.451, -6.416], [-2.516, 1.456, -6.412], [-1.255, 3.629, -6.415], [-3.774, 3.635, -6.414], [-2.514, 0.0, -5.907], [-1.255, 2.176, -5.9], [-3.775, 2.18, -5.903], [-5.034, 4.359, -5.904], [-5.032, 4.359, -4.367], [-1.255, 2.181, -4.361], [-3.777, 2.183, -4.364], [-2.516, 4.358, -4.367], [-3.774, 0.728, -3.853], [0.002, 2.908, -3.847], [-1.255, 0.724, -3.854], [-2.515, 2.905, -3.852], [-3.777, 0.727, -2.313], [0.0, 2.907, -2.313], [-1.259, 0.727, -2.313], [-2.518, 2.907, -2.313], [-2.518, 1.454, -1.799], [-3.777, 3.634, -1.799], [0.0, 1.454, -1.799], [-1.259, 3.634, -1.799], [-2.518, 1.454, -0.257], [-3.777, 3.634, -0.257], [0.0, 1.454, -0.257], [-1.259, 3.634, -0.257], [-1.259, 2.18, 0.257], [-2.518, 4.361, 0.257], [-3.777, 2.18, 0.257], [0.0, 4.361, 0.257], [-1.259, 2.18, 1.799], [-2.518, 4.361, 1.799], [-3.777, 2.18, 1.799], [0.0, 4.361, 1.799], [0.0, 2.907, 2.313], [-1.259, 0.727, 2.313], [-2.518, 2.907, 2.313], [-3.777, 0.727, 2.313], [-0.004, 2.909, 3.85], [-1.259, 0.728, 3.85], [-2.518, 2.9, 3.851], [-3.781, 0.727, 3.852], [-2.519, 1.448, 4.364], [-3.776, 3.633, 4.36], [-0.002, 1.455, 4.363], [-1.264, 3.634, 4.361], [-2.522, 1.454, 5.904], [-1.264, 3.631, 5.902], [-5.037, 1.446, 5.904], [-3.777, 3.632, 5.902], [-3.781, 2.179, 6.414], [-2.52, -0.001, 6.416], [-5.039, -0.006, 6.416], [-1.259, 2.177, 6.417], [-3.781, 2.173, 7.958], [-1.266, 2.175, 7.964], [-2.521, -0.006, 7.961], [-5.041, -0.005, 7.962], [-3.78, 0.721, 8.45], [-2.525, 2.9, 8.456], [-5.038, 2.901, 8.45], [-1.264, 0.721, 8.46], [-2.526, 2.898, 9.84], [-1.259, 0.718, 9.844], [-5.036, 2.9, 9.833], [-3.777, 0.725, 9.838], [-3.783, 0.707, 12.587], [-1.268, 2.886, 12.628], [-3.786, 2.88, 15.094], [-1.268, 0.699, 15.098], [-3.789, 0.703, 17.433], [-1.271, 2.883, 17.429], [-3.797, 2.895, 19.804], [-1.28, 0.714, 19.798]]}, "structure_relaxed_in_r2scan": {"lattice_angstrom": [[0.0, 4.361, 0.0], [-5.035, 0.0, 0.0], [-1.332, -1.501, 40.268]], "species": ["In", "In", "In", "In", "F", "F", "F", "F", "C", "C", "C", "C", "C", "C", "C", "C", "C", "C", "C", "C", "C", "C", "C", "C", "C", "C", "C", "C", "C", "C", "C", "C", "C", "C", "C", "C", "C", "C", "C", "C", "C", "C", "C", "C", "C", "C", "C", "C", "C", "C", "C", "C", "C", "C", "C", "C", "C", "C", "C", "C", "C", "C", "C", "C", "C", "C", "C", "C", "C", "C", "C", "C", "C", "C", "C", "C", "C", "C", "C", "C", "C", "C", "C", "C", "C", "C", "C", "C", "F", "F", "F", "F", "In", "In", "In", "In", "In", "In", "In", "In"], "cartesian_positions_angstrom": [[-5.005, 0.017, -17.84], [-2.487, 2.198, -17.841], [-5.007, 2.198, -15.462], [-2.49, 0.017, -15.451], [0.002, 0.008, -11.89], [-3.782, 2.183, -11.89], [-2.524, 4.366, -11.892], [-1.25, 2.167, -11.887], [-5.033, 0.002, -10.529], [-3.777, 2.182, -10.529], [-2.52, 4.36, -10.528], [-1.259, 2.179, -10.527], [-5.037, 2.909, -10.025], [-3.776, 0.73, -10.025], [-1.26, 0.725, -10.027], [-2.517, 2.906, -10.024], [-5.038, 2.907, -8.477], [-3.779, 0.726, -8.478], [-1.257, 0.729, -8.479], [-2.516, 2.909, -8.478], [-5.036, 1.456, -7.964], [-1.259, 3.636, -7.965], [-2.518, 1.454, -7.964], [-3.777, 3.631, -7.962], [-5.034, 1.451, -6.426], [-2.518, 1.453, -6.426], [-1.258, 3.636, -6.426], [-3.776, 3.634, -6.423], [-2.518, 0.001, -5.912], [-1.259, 2.18, -5.914], [-3.776, 2.181, -5.91], [-5.034, 4.359, -5.907], [-5.035, 4.361, -4.366], [-1.259, 2.179, -4.371], [-3.776, 2.18, -4.366], [-2.517, 4.362, -4.37], [-3.776, 0.726, -3.852], [-0.002, 2.907, -3.854], [-1.258, 0.727, -3.852], [-2.515, 2.908, -3.854], [-3.777, 0.727, -2.313], [0.0, 2.907, -2.313], [-1.259, 0.727, -2.313], [-2.518, 2.907, -2.313], [-2.518, 1.454, -1.799], [-3.777, 3.634, -1.799], [0.0, 1.454, -1.799], [-1.259, 3.634, -1.799], [-2.518, 1.454, -0.257], [-3.777, 3.634, -0.257], [0.0, 1.454, -0.257], [-1.259, 3.634, -0.257], [-1.259, 2.18, 0.257], [-2.518, 4.361, 0.257], [-3.777, 2.18, 0.257], [0.0, 4.361, 0.257], [-1.259, 2.18, 1.799], [-2.518, 4.361, 1.799], [-3.777, 2.18, 1.799], [0.0, 4.361, 1.799], [0.0, 2.907, 2.313], [-1.259, 0.727, 2.313], [-2.518, 2.907, 2.313], [-3.777, 0.727, 2.313], [0.0, 2.908, 3.852], [-1.26, 0.725, 3.852], [-2.519, 2.907, 3.852], [-3.777, 0.727, 3.852], [-2.518, 1.453, 4.367], [-3.777, 3.635, 4.365], [-0.001, 1.453, 4.366], [-1.259, 3.632, 4.367], [-2.52, 1.453, 5.907], [-1.26, 3.633, 5.907], [-5.034, 1.452, 5.907], [-3.777, 3.639, 5.906], [-3.777, 2.184, 6.42], [-2.516, 0.0, 6.422], [-5.038, -0.001, 6.422], [-1.259, 2.178, 6.419], [-3.777, 2.178, 7.965], [-1.26, 2.182, 7.964], [-2.517, 0.0, 7.967], [-5.037, 0.0, 7.967], [-3.777, 0.724, 8.469], [-2.52, 2.907, 8.469], [-5.035, 2.906, 8.469], [-1.26, 0.729, 8.47], [-2.528, 2.911, 9.832], [-1.26, 0.723, 9.831], [-5.027, 2.912, 9.832], [-3.775, 0.721, 9.831], [-3.819, 0.695, 13.282], [-1.302, 2.876, 13.274], [-3.816, 2.876, 15.647], [-1.298, 0.696, 15.645], [-3.813, 0.696, 17.882], [-1.296, 2.876, 17.891], [-3.816, 2.877, 20.18], [-1.298, 0.696, 20.168]]}}], "notes_on_the_results": {"notes": ["the learned potential has this contact's own cell up to 4% from r²SCAN's, so its choice of cells, and the strain energy that the interface energy rests on, are less sure"]}, "run_times": ["structure search with the learned potential PET-MAD, 5 runs (100 to 228 atoms): 634 to 2,227 s each on 16 vCPUs (AMD EPYC).", "r²SCAN relaxation in our DFT code, 4 runs (100 to 228 atoms): 238 to 895 s each on 16 vCPUs (Intel Xeon).", "r²SCAN single point in our DFT code, 4 runs (100 to 228 atoms): 225 to 2,047 s each on 16 vCPUs (Intel Xeon)."]}